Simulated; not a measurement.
{"formula": "SrTa2O3(PO4)2", "space_group": "R-3m", "property": "refractive index and optical absorption", "method": {"name": "r²SCAN by independent particles, moved to HSE06's gap, without excitons, local fields, phonons or spin–orbit coupling", "program": "dft", "known_error": "In our tests on 54 crystals with direct gaps over 1.2 eV, it missed the refractive index measured below the gap by 3% on average, while Abbe numbers were about a quarter too high, and absorption near the edge was often only half the measured."}, "notes": ["The onsets share the error of HSE06's gap. In our tests on 35 oxides of early transition metals to which it gave over 4 eV, HSE06's gap was always wider than the measured one, mostly an edge of absorption, by 1.0 eV on average.", "The remaining notes are on the crystal's structure and ground state.", "In a wide-gap oxide of Ti, V, Nb, Ta, Mo or W, the gap in r²SCAN is typically 0 to 15% below the measured edge of absorption, by our tests."], "caution": "Some of these results are doubtful; see the notes after them.", "structure": {"cell": {"a": 5.268, "c": 27.808}, "sites": [["Sr", "3a", 0, 0, 0], ["Ta", "6c", 0, 0, 0.1272], ["P", "6c", 0, 0, 0.3937], ["O", "6c", 0, 0, 0.3398], ["O", "9d", 0.5, 0, 0.5], ["O", "18h", 0.1594, 0.8406, 0.5866]], "relaxed_in": "r²SCAN", "starting_structure": "a calculated one, made by putting other elements into a structure from the Materials Project or the Crystallography Open Database and relaxing it with the learned potential PET-OMat"}, "values": {"refractive_index_at_long_wavelengths": 1.82, "electronic_permittivity": 3.31, "refractive_index_at_589_nm": 1.86, "refractive_index_at_589_nm_by_polarisation": {"across c": 1.86, "along c": 1.85}, "birefringence_at_long_wavelengths": 0.005, "birefringence_at_589_nm": 0.015, "abbe_number": 30, "onset_of_direct_absorption_at_1_per_μm_eV": 4.53, "onset_above_band_gap_eV": 0.3, "onset_of_direct_absorption_at_10_per_μm_eV": 4.94, "direct_absorption_at_589_nm_per_μm": 0, "efficiency_of_an_ideal_solar_cell_0.5_μm_thick_by_direct_absorption_percent": 0.0}, "ground_state": {"method": "r²SCAN", "program": "dft", "energy_above_hull_meV_per_atom": 32, "magnetic_order": "none"}, "notes_on_the_results": {"notes": ["Every transition is moved up by 1.06 eV, which makes the least direct gap 4.22 eV, as in HSE06. That is also its band gap.", "The transition across r²SCAN's least direct gap, at Γ, is weak: its Kane energy 2|p|²/m is 0.02 eV, as a mean over polarisations (0.03 across c and 0.00 along c). That is summed over the 2 transitions within about 0.03 eV of the lowest. The first transition at that point whose mean Kane energy is 1 eV or more lies 0.76 eV higher.", "Direct absorption that is under 1 per μm, but can still matter in a thick piece, begins at the least direct gap of 4.22 eV.", "Some polarisation reaches 1 per μm at 4.51 eV, and at 4.69 eV all of them do, a spread of 0.18 eV. By axis, it is first reached at 4.51 eV across c and 4.69 eV along c.", "Up to 11 eV, the mean ε₂, smoothed, has peaks of 3.3 at 5.5 eV, 3.2 at 7.7 eV and 2.1 at 9.4 eV.", "Spin–orbit coupling, which is left out, narrows the least direct gap by 0.07 eV, and may move the onsets by as much."]}, "run_times": {"this_property": ["HSE06 single point with band energies (16 atoms, 36 k-points, bands at 2 k-points): 28 s on 16 vCPUs (AMD EPYC).", "r²SCAN single point with independent-particle optics, 2 runs (16 atoms, 81 k-points): 15 s (1 k-point for the optics, 41 empty bands) and 6.3 min (64 empty bands) on 4 vCPUs (AMD EPYC).", "Together these used 34 vCPU-minutes."]}}